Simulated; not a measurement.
{"formula": "YbNb(PO4)2", "space_group": "C2/m", "property": "a calculation that gave no result", "of": {"calculation": "a calculation of field gradients", "settings": {"element": "Nb", "spin_orbit": false}}, "method": {"name": "a calculation of field gradients, for the crystal as relaxed in r²SCAN", "program": "dft"}, "notes": ["The remaining notes are on the crystal's structure and ground state.", "r²SCAN binds trivalent Yb too weakly, by about 0.6 eV for each Yb atom beyond its usual error, and divalent YbCl₂ by 0.4, in our tests against measurement. It also puts Yb's filled 4f levels too high, which narrows the gap of a compound of divalent Yb or closes it.", "r²SCAN can give a metal moments that are too large, or that the real one lacks, and can choose the wrong order."], "caution": "The crystal's structure or ground state is in some doubt; see the notes after the results.", "structure": {"cell": {"a": 8.088, "b": 5.359, "c": 7.082, "beta": 91.77}, "sites": [["Yb", "2a", 0, 0, 0], ["Nb", "2c", 0, 0, 0.5], ["P", "4i", 0.3598, 0, 0.7379], ["O", "4i", 0.2421, 0, 0.5623], ["O", "4i", 0.2743, 0, 0.9236], ["O", "8j", 0.032, 0.2607, 0.2746]], "relaxed_in": "r²SCAN", "starting_structure": "a calculated one from the Alexandria database"}, "ground_state": {"method": "r²SCAN", "program": "dft", "energy_above_hull_meV_per_atom": 84, "magnetic_order": "ferrimagnetic", "kind_of_order_is_decided_in_this_method": false}, "notes_on_the_results": {"notes": ["The electrons settled in another state when they were calculated again.", "The remaining notes are on the crystal's structure and ground state.", "The magnetic order is undecided, since the lowest states are too close to rank with confidence.", "The ground state's Fermi level lies about 0.2 eV below a gap of about 0.3 eV, with 1 hole between them for every 12 atoms.", "With an open 4f shell on Yb, the crystal may really have a gap: in our tests r²SCAN left none in NaYbS₂, to which HSE06 gave 2.2 eV."]}, "run_times": {"this_calculation": ["r²SCAN single point with electric field gradients (12 atoms, 576 k-points, spin-polarised): 2.0 min on 16 vCPUs (Intel Xeon)."]}}